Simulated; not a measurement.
{"formula": "ZrTi2Ni2Pd2As4", "space_group": "Pm", "property": "electric field gradients and quadrupole couplings", "method": {"name": "r²SCAN", "program": "our DFT code", "known_error": "In our tests on 74 crystals, 83 quadrupole couplings of various elements lay typically 10% from the measured ones, and within 25% four times in five, though small ones can be far off."}, "notes": ["The gradients are for atoms at rest. Vzz is the tensor's principal value of largest size. A coupling is the size of eQVzz/h, for the isotope's tabulated quadrupole moment Q (Stone, IAEA, INDC(NDS)-0833, 2021). A site's number counts its element's sites in the structure's order."], "caution": "Some of these results are doubtful; see the notes after them.", "values": {"sites": {"Zr": {"Vzz_1e21_V_per_m2": -3.22, "asymmetry": 0.11, "isotope": "91Zr", "quadrupole_coupling_size_MHz": 13.7, "highest_NQR_line_MHz": 4.1}, "Ti1": {"Vzz_1e21_V_per_m2": -0.69, "asymmetry": 0.58, "isotope": "49Ti", "quadrupole_coupling_size_MHz": 4.11, "highest_NQR_line_MHz": 0.85}, "Ti2": {"Vzz_1e21_V_per_m2": -3.24, "asymmetry": 0.72, "isotope": "49Ti", "quadrupole_coupling_size_MHz": 19.3, "highest_NQR_line_MHz": 3.91}, "Ni1": {"Vzz_1e21_V_per_m2": -1.24, "asymmetry": 0.49, "isotope": "61Ni", "quadrupole_coupling_size_MHz": 4.86, "highest_NQR_line_MHz": 2.52}, "Ni2": {"Vzz_1e21_V_per_m2": 0.49, "asymmetry": 0.22, "isotope": "61Ni", "quadrupole_coupling_size_MHz": 1.91, "highest_NQR_line_MHz": 0.962}, "Pd1": {"Vzz_1e21_V_per_m2": null}, "Pd2": {"Vzz_1e21_V_per_m2": null}, "As1": {"Vzz_1e21_V_per_m2": -2.76, "asymmetry": 0.24, "Vzz_axis": "at 60° to its shortest bond (to Ni)", "isotope": "75As", "quadrupole_coupling_size_MHz": 20.8, "highest_NQR_line_MHz": 10.5}, "As2": {"Vzz_1e21_V_per_m2": -13.2, "asymmetry": 0.94, "Vzz_axis": "towards a neighbouring Ti", "isotope": "75As", "quadrupole_coupling_size_MHz": 99.6, "highest_NQR_line_MHz": 56.6}, "As3": {"Vzz_1e21_V_per_m2": 11.2, "asymmetry": 0.12, "Vzz_axis": "at 13° to its shortest bond (to Ni)", "isotope": "75As", "quadrupole_coupling_size_MHz": 84.3, "highest_NQR_line_MHz": 42.2}, "As4": {"Vzz_1e21_V_per_m2": 4.7, "asymmetry": 0.33, "Vzz_axis": "towards a neighbouring Pd", "isotope": "75As", "quadrupole_coupling_size_MHz": 35.4, "highest_NQR_line_MHz": 18.0}}}, "structure": {"cell": {"a": 6.358, "b": 3.758, "c": 7.407, "beta": 91.71}, "sites": [["Zr", "1a", 0, 0, 0], ["Ti", "1a", 0.5018, 0, 0.1364], ["Ti", "1b", 0.9278, 0.5, 0.6333], ["Ni", "1a", 0.6009, 0, 0.7602], ["Ni", "1b", 0.3214, 0.5, 0.8754], ["Pd", "1a", 0.0986, 0, 0.3857], ["Pd", "1b", 0.8134, 0.5, 0.2577], ["As", "1a", 0.2283, 0, 0.6984], ["As", "1a", 0.6794, 0, 0.4562], ["As", "1b", 0.2412, 0.5, 0.1912], ["As", "1b", 0.6937, 0.5, 0.9276]], "relaxed_in": "r²SCAN", "starting_structure": "a calculated one from the Open Quantum Materials Database"}, "ground_state": {"method": "r²SCAN", "program": "our DFT code", "energy_above_hull_meV_per_atom": 34, "magnetic_order": "none"}, "notes_on_the_results": {"notes": ["In 10²¹ V/m², Vzz comes out as −4.83 (asymmetry 0.03) at Pd1 and +2.69 (asymmetry 0.01) at Pd2. That isn't given as a value, since it's what is left of large parts that cancel, on which our codes have disagreed.", "By Löwdin's projections, As2's p orbital along the axis of Vzz holds 1.36 electrons, and the two across it 1.22 each on average; As3's p orbital along the axis of Vzz holds 1.23 electrons, and the two across it 1.32 each on average; As4's p orbital along the axis of Vzz holds 1.31 electrons, and the two across it 1.33 each on average. These counts move charge from anions to cations, so they compare only between sites with like neighbours, and to about 0.03 electron. In our tests an imbalance of under 0.2 electron followed the gradient poorly.", "The gradient at Ni1 and Ni2 is less sure than the known error says. In our repeats of gradients over 0.3 × 10²¹ V/m² that passed our other checks, our DFT code's and VASP's sizes differed by over a quarter at 17 of 48 sites of Ni and 12 of 44 of Ir, against 4% of all others.", "At Zr, Ti1, Ti2, Ni1 and Ni2, a coarser mesh of k-points may change the gradient by up to a quarter, or by 0.04 × 10²¹ V/m² where it is small.", "Where the asymmetry is near 1, Vzz's sign and axis say little."]}, "run_times": {"this_property": ["Our DFT code, r²SCAN single point with electric field gradients, 2 runs (11 atoms): 15 s (480 k-points) and 46 s (1,080 k-points) on 16 vCPUs (AMD EPYC).", "Our DFT code, r²SCAN single point (11 atoms, 480 k-points): 20 s on 16 vCPUs (AMD EPYC).", "Together these used 22 vCPU-minutes."]}}